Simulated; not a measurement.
{"formula": "HfO2", "space_group": "P2_1/c", "property": "Seebeck coefficient against doping and temperature", "of": {"carriers": "holes"}, "method": {"name": "Boltzmann equation at a constant relaxation time, on r²SCAN's bands with spin–orbit coupling", "program": "The DFT code and BoltzTraP2 26.3.1", "known_error": "In our only tests with gaps over 1 eV in r²SCAN, on three oxides and TiCoSb, whose gaps reach 2.2 eV, it fell short of all 14 measured coefficients, typically by a third."}, "notes": ["BoltzTraP2 interpolated the bands from 230 k-points that symmetry leaves distinct, and misses further points near the edges by about 1 meV.", "Each mass is that of one parabolic band with as many holes and the same conductivity or Seebeck coefficient.", "While one sign of carrier conducts, the coefficient depends on how the relaxation time changes with energy, and not on its length. The second set of values has scattering in proportion to the density of states, which in doped crystals missed measurements by more, nearly always falling short, and sometimes had the wrong sign.", "Doping only moves the Fermi level in the static crystal's bands, which is crude at 10²¹ per cm³. Phonon drag and polarons are left out, and whether the crystal can be so doped or so heated isn't calculated.", "The remaining notes are on the crystal's structure and ground state.", "The gap in r²SCAN is typically 20 to 30% too narrow, by our tests."], "caution": "Some of these results are doubtful; see the notes after them.", "values": {"net_doping_per_cm3": [1e+18, 1e+19, 1e+20, 1e+21], "seebeck_coefficient_microvolt_per_K": {"300 K": [683, 485, 290, 107], "600 K": [754, 556, 358, 163], "900 K": [793, 594, 396, 200]}, "seebeck_coefficient_with_scattering_by_density_of_states_microvolt_per_K": {"300 K": [623, 426, 240, 104], "600 K": [726, 528, 332, 145], "900 K": [763, 565, 367, 170]}, "seebeck_coefficient_by_axis_microvolt_per_K": {"best conducting": {"300 K": [690, 492, 296, 108], "600 K": [752, 554, 355, 156], "900 K": [784, 586, 387, 189]}, "second": {"300 K": [681, 483, 289, 109], "600 K": [753, 555, 357, 161], "900 K": [786, 588, 389, 191]}, "third": {"300 K": [619, 421, 228, 81], "600 K": [794, 596, 405, 266], "900 K": [903, 705, 509, 321]}}, "conductivity_over_relaxation_time_1e18_per_ohm_m_s": {"300 K": [0.011, 0.11, 1.1, 11], "600 K": [0.011, 0.11, 1.1, 11], "900 K": [0.01, 0.1, 1.0, 10]}, "conductivity_over_relaxation_time_by_axis_1e18_per_ohm_m_s": {"best conducting": {"300 K": [0.019, 0.19, 1.9, 20], "600 K": [0.019, 0.19, 1.9, 18], "900 K": [0.017, 0.17, 1.7, 17]}, "second": {"300 K": [0.013, 0.13, 1.3, 13], "600 K": [0.013, 0.13, 1.2, 12], "900 K": [0.012, 0.12, 1.2, 11]}, "third": {"300 K": [0.0018, 0.018, 0.17, 0.94], "600 K": [0.0014, 0.014, 0.14, 1.4], "900 K": [0.002, 0.02, 0.21, 2.4]}}, "fermi_level_below_the_valence_band_top_eV": {"300 K": [-0.13, -0.07, -0.01, 0.08], "600 K": [-0.33, -0.21, -0.09, 0.06], "900 K": [-0.54, -0.36, -0.18, 0.03]}, "conductivity_mass_in_electron_masses": {"300 K": [2.6, 2.6, 2.5, 2.6], "600 K": [2.6, 2.6, 2.6, 2.6], "900 K": [2.7, 2.7, 2.7, 2.8]}, "seebeck_mass_in_electron_masses": {"300 K": [4.3, 4.3, 4.4, 3.9], "600 K": [3.8, 3.8, 3.7, 3.5], "900 K": [3.4, 3.4, 3.4, 3.2]}, "highest_power_factor_over_relaxation_time_1e10_W_per_m_K2_s": {"300 K": 14, "600 K": 29, "900 K": 41}, "doping_at_that_power_factor_per_cm3": {"300 K": 5e+20, "600 K": 1e+21, "900 K": 1e+21}, "seebeck_coefficient_at_that_power_factor_microvolt_per_K": {"300 K": 158, "600 K": 166, "900 K": 200}, "gap_of_these_bands_eV": 4.59}, "structure": {"cell": {"a": 5.114, "b": 5.181, "c": 5.296, "beta": 99.49}, "sites": [["Hf", "4e", 0.2238, 0.0419, 0.2919], ["O", "4e", 0.0521, 0.7424, 0.5214], ["O", "4e", 0.4302, 0.1665, 0.6558]], "relaxed_in": "r²SCAN", "starting_structure": "a measured one from the Crystallography Open Database"}, "ground_state": {"method": "r²SCAN", "program": "dft", "energy_above_hull_meV_per_atom": 0, "magnetic_order": "none"}, "notes_on_the_results": {"notes": ["The bands have a gap of 4.59 eV, against a gap of 4.59 eV without spin–orbit coupling.", "Within 0.3 eV of their top, the valence bands have maxima at Γ (one valley) and at Γ (one valley, 0.19 eV lower).", "The values without an axis are for grains of all orientations side by side. In so low a symmetry the axes are the conductivity's principal ones, which are found anew at each doping and temperature. It can conduct under 5% as well along the third as it does at best, so the coefficient there is of little use.", "The highest power factor is sought among the dopings of 10¹⁷ to 10²¹ per cm³ that give the coefficient the carriers' own sign, and leave the Fermi level within 0.5 eV of the gap. At 900 K it is still rising at one of those limits."]}, "run_times": {"this_property": ["r²SCAN+SOC single point with band energies, 2 runs (12 atoms, 72 k-points): 42 s (bands at 87 k-points) and 79 s (bands at 179 k-points) on 16 vCPUs (AMD EPYC).", "BoltzTraP2, band interpolation and Boltzmann transport (12 atoms, 11 bands, 230 irreducible k-points): 5 s on 4 vCPUs (AMD EPYC).", "BoltzTraP2, band interpolation and search for valleys (12 atoms, 11 bands, 230 irreducible k-points): 2 s on 4 vCPUs (AMD EPYC).", "Together these used 33 vCPU-minutes."]}}